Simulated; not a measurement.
{"formula": "BiSe2", "space_group": "C2/m", "property": "doping limits", "method": {"name": "r²SCAN+rVV10 supercells of the charged native defects, at one k-point, corrected for their size, and set against HSE06's band edges", "program": "VASP 6.6.1, with our DFT code for the band edges and the permittivity, and pydefect 0.10.1 for the correction", "known_error": "Where two crystals' limits differed by 0.75 eV or more, the one with the lower value had reached the higher measured carrier density in 26 of 26 p-type pairs, mostly against three oxides, and 36 of 47 n-type ones, and in wide gaps the limits can be too hopeful by 0.7 eV or more."}, "notes": ["The limits are from vacancies of Bi and Se; the vacancy of a whole Se₂ group; interstitial Bi and Se; the antisites Bi on Se and Se on Bi. Net charges are in brackets, with any spin. The elements' usual charges are no guide here, so each is taken with its electrons paired at growing charges of both signs, up to one that is too great for it, and beyond 4 only as far as its ions' full charges lead. Unpaired electrons are tried where one of those states has a level for them. A listed state needn't be the defect's stable one anywhere in the gap, and at a high charge may include carriers that the host traps beside it. A defect that rebuilds its bonds in a way that wasn't calculated may cost less, which would make a limit too hopeful. No group was calculated as an interstitial. The supercell has 48 atoms, and its images lie 11.5 Å apart. There, at one mean-value k-point, away from Γ, VASP relaxed 125 defect structures with PBEsol, and then, with r²SCAN+rVV10, each defect's best at each charge that it held. A relaxation stops, often at its first step in the second functional, once it is predicted to gain under 4 meV more in the first or 8 meV in the second, and that gain is counted. One that runs out of steps may have up to 50 meV left. The size correction (after Kumagai and Oba) uses a static permittivity of 13 to 93 by axis.", "A limit is the Fermi level at which the first of these native defects costs nothing, and says nothing of whether a dopant dissolves or is shallow.", "The remaining notes are on the crystal's structure and ground state.", "The ground state's two gaps alone don't show whether spin–orbit coupling has inverted the bands.", "Without spin–orbit coupling, the gap in r²SCAN+rVV10 of a compound of Pb, Bi or Po can be far wider than the real one, as it is in PbTe and Bi₂Te₃.", "With spin–orbit coupling a gap in r²SCAN+rVV10 is usually too narrow, unless the bands are inverted, so it needn't be nearer the real one than the gap without."], "caution": "Some of these results are doubtful; see the notes after them.", "values": {"host_band_gap_eV": 1.03, "p_type_limit_above_valence_band_eV": null, "n_type_limit_below_conduction_band_eV": -0.01, "growth_for_these_limits": "the only one that competing phases leave"}, "structure": {"cell": {"a": 11.213, "b": 4.103, "c": 8.035, "beta": 107.4}, "sites": [["Bi", "4i", 0.1013, 0, 0.3275], ["Se", "4i", 0.351, 0, 0.3911], ["Se", "4i", 0.3903, 0, 0.9299]], "relaxed_in": "r²SCAN+rVV10", "starting_structure": "a calculated one from the Alexandria database"}, "ground_state": {"method": "r²SCAN+rVV10", "program": "our DFT code", "energy_above_hull_meV_per_atom": 37, "magnetic_order": "none"}, "notes_on_the_results": {"notes": ["Aligned by the mean electrostatic potential, HSE06's valence-band top lies 0.18 eV below r²SCAN+rVV10's, and its conduction-band bottom 0.08 eV above r²SCAN+rVV10's, whose gap is 0.77 eV with the supercell's settings. These values leave out spin–orbit coupling, which narrows the ground state's gap by 0.50 eV. The chemical potentials are bounded by the crystal's competing phases, calculated in our DFT code with r²SCAN+rVV10 at 0 K. Any lower form of its own formula is ignored. These energies put the crystal 37 meV per atom above its competing phases of other formulas, so it is taken as level with them, which narrows the chemical potentials' range or fixes them.", "p-type limit: not settled, since the whole cell rearranged around one form of interstitial Se (4+) and Bi on Se (7+), which might pin first. The structures that did settle put it at −0.05 eV or more, counted from the valence-band top into the gap. Only with the Fermi level at that value would Bi on Se (3+) and interstitial Bi (3+) cost nothing. This is with chemical potentials, counted from the elements at 0 K, of −1.10 eV for Bi and 0.00 eV for Se, in equilibrium with elemental Se and solid Bi₂Se₃ from the Materials Project.", "In that growth, with the Fermi level at the valence-band top, the formation energies, in the order in which the donors would pin it, are 0.16 eV for Bi on Se (3+), 0.17 eV for interstitial Bi (3+), 0.32 eV for interstitial Se (2+), 0.74 eV for the Se vacancy (4+), 0.93 eV for interstitial Se (4+), 0.29 eV for Se on Bi (+), 0.60 eV for the Se vacancy (2+), 0.62 eV for the Se₂ vacancy (2+), 1.60 eV for interstitial Bi (5+), 1.12 eV for the Se vacancy (3+, spin 1/2), 0.78 eV for interstitial Bi (2+, spin 1/2), 2.08 eV for Bi on Se (5+), 2.30 eV for Bi on Se (4+, spin 1/2), 1.19 eV for Bi on Se (2+, spin 1/2), 0.93 eV for interstitial Se (+, spin 1/2), 1.29 eV for interstitial Bi (+), 1.58 eV for the Bi vacancy (+) and 1.61 eV for Bi on Se (+). Where a defect costs more at a greater charge, by these energies it never takes that charge with the Fermi level in the gap. Bi on Se (3+) has 6 Se at 2.69 to 3.18 Å, where Se had 1 Se at 2.38 Å, and lies 1.7 Å off the site, and one Se atom has moved 1.5 Å towards the defect's site.", "n-type limit: −0.01 eV, counted from the conduction-band bottom into the gap, and so inside the band. Only with the Fermi level there would the Bi vacancy (3−) cost nothing. By HSE06's edges that is too near the edge to tell whether n-type doping is hindered. This is in the same growth.", "In that growth, with the Fermi level at the conduction-band bottom, the formation energies, in the order in which the acceptors would pin it, are 0.02 eV for the Bi vacancy (3−), 0.69 eV for the Bi vacancy (2−, spin 1/2), 0.62 eV for Se on Bi (−), 1.68 eV for interstitial Se (2−), 1.35 eV for the Bi vacancy (−), 1.47 eV for Bi on Se (−), 1.54 eV for interstitial Se (−, spin 1/2) and 2.62 eV for interstitial Bi (−). Where a defect costs more at a greater charge, by these energies it never takes that charge with the Fermi level in the gap. Around the Bi vacancy (3−), its 5 nearest Se (at first 2.69 to 2.98 Å away) move by up to 0.1 Å outwards and 0.5 Å inwards.", "The Bi vacancy (3+), the Se₂ vacancy (4+), the Se₂ vacancy (3+), interstitial Bi (6+), interstitial Se (3+), Se on Bi (3+) and Se on Bi (2+) are left out, since each doesn't hold that charge here, and takes electrons from the valence band or from distant atoms. The Bi vacancy (5−), the Bi vacancy (4−), the Se vacancy (2−), the Se vacancy (−), the Se₂ vacancy (2−), the Se₂ vacancy (−), interstitial Bi (3−), interstitial Bi (2−), interstitial Se (4−), interstitial Se (3−), Bi on Se (3−), Bi on Se (2−), Se on Bi (3−) and Se on Bi (2−) are left out, since each doesn't hold that charge here, and gives electrons to the conduction band or to distant atoms. Whether a defect holds a charge was tested only in PBEsol or r²SCAN, so a state that is left out might be held with the Fermi level between r²SCAN's band edge and HSE06's. The n-type limit lies beyond r²SCAN's own band edge, so such a state could pin the Fermi level sooner. A hole or an electron in a wide orbital that is made of a band's own states is taken to move with that band's edge from r²SCAN to HSE06. The formation energies above include that change, which is 0.08 eV for Bi on Se (2+, spin 1/2) and 0.18 eV for Bi on Se (4+, spin 1/2).", "The remaining notes are on the crystal's structure and ground state.", "The crystal's relaxation moved far from the starting structure.", "The crystal's relaxation began in space group P-1 with 6 atoms in the primitive cell, and ended within 0.03 Å of the higher symmetry of space group C2/m.", "Another structure of this formula, one from the Materials Project in space group C2/m too but with its atoms arranged differently, lies 22 meV per atom below the crystal."]}, "run_times": {"this_property": ["Our DFT code, r²SCAN single point, 2 runs (6 atoms): 9 s (64 k-points) and 16 s (216 k-points) on 4 vCPUs (AMD EPYC).", "Our DFT code, r²SCAN single point with band energies (6 atoms, 160 k-points, bands at 371 k-points): 13 s on 16 vCPUs (AMD EPYC).", "Our DFT code, r²SCAN single point with band energies, 4 runs (6 atoms, 160 k-points): from 15 s (bands at 45 k-points) to 19 s (bands at 15 k-points) on 4 vCPUs (AMD EPYC), summing to 71 s.", "Our DFT code, HSE06 single point with band energies (6 atoms, 105 k-points, bands at 8 k-points): 3.0 min on 16 vCPUs (AMD EPYC).", "Our DFT code, r²SCAN single point with band energies (6 atoms, 120 k-points, bands at 4 k-points): 11 s on 4 vCPUs (AMD EPYC).", "Our DFT code, r²SCAN DFPT Γ-point phonons, permittivity and Born charges with their ground state (6 atoms, 160 k-points, 972-point k-mesh for the density and further k-points of its own for the field's response): 88 s on 16 vCPUs (AMD EPYC).", "pydefect, finite-size charge corrections, 151 runs: 2 to 4 s each on 4 vCPUs, summing to 5.9 min.", "Its runs, timed or not, include those on the perfect crystal, and any on an element, but not those behind its hull of competing phases."]}}